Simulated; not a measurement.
{"formula": "PtAs2", "space_group": "Pa-3", "property": "relaxed structure and ground state", "method": {"name": "rVV10", "program": "VASP 6.6.1", "in_general": "The crystal is relaxed with density functional theory in VASP, a plane-wave PAW code, using rVV10, a nonlocal van der Waals functional, with spin. DFT starts from a learned potential's guess (PET-MAD or PET-OMat) where that lies near the starting structure, and from the starting structure too where the guess goes far. A few collinear magnetic orders are tried wherever a moment survives, and the relaxation keeps the starting symmetry unless such an order lowers it. All this is at 0 K, for perfectly ordered crystals, without zero-point energy, spin–orbit coupling or a Hubbard U. VASP gives the energies, forces and stresses, and our own optimiser moves the atoms and the cell, with the stress corrected for the finite cutoff."}, "values": {"volume_Å3_per_atom": 19.28, "density_g_per_cm3": 9.9, "formation_energy_eV_per_atom": -0.452, "band_gap_eV": 0.0, "magnetic_order": "none"}, "structure": {"cell": {"a": 6.139}, "sites": [["Pt", "4a", 0, 0, 0], ["As", "8c", 0.3838, 0.3838, 0.3838]], "relaxed_in": "rVV10", "starting_structure": "a measured one from the Crystallography Open Database", "before_relaxation": {"space_group": "Pa-3", "cell": {"a": 5.967}, "sites": [["Pt", "4a", 0, 0, 0], ["As", "8c", 0.383, 0.383, 0.383]]}}, "measured": ["Measured at an unlisted temperature: a = 5.967 Å (Stassen and Heyding, Canadian Journal of Chemistry, 1968; COD 9012408). The relaxed volume is 8.9% larger. In the measured cell, the relaxed fractional coordinates put every atom within 0.01 Å of its measured place."], "notes_on_the_results": {"notes": ["Relaxed PtAs₂: space group Pa-3, 12 atoms in the primitive cell, 19.28 Å³ per atom, 9.90 g/cm³", "Neighbours: Pt has 6 As at 2.56 Å [PtAs₆ octahedron, angles 86 to 94°]. As has 1 As at 2.47 Å and 3 Pt at 2.56 Å.", "Formation energy: −0.452 eV per atom, from fcc Pt (space group Fm-3m) and grey As (space group R-3m).", "Magnetism: no moments. No lower state came from starting with parallel spins.", "Band gap (rVV10): none, as the valence and conduction bands overlap, by at least 0.10 eV. The density of states at the Fermi level, averaged over about 0.1 eV, is 0.03 per eV per atom."]}, "run_times": {"this_calculation": ["VASP, rVV10 single point, 4 runs (12 atoms): from 30 s (3×3×3 k-mesh, spin-polarised, light settings) to 77 s (250 k-points) on 16 vCPUs (AMD EPYC), summing to 3.6 min.", "The learned potential PET-OMat, finite-difference Hessian to precondition DFT's relaxation, 2 runs (12 atoms): 8 to 11 s each on 4 vCPUs.", "VASP, rVV10 relaxation, 2 runs (12 atoms): 2.4 min (5×5×5 k-mesh, 3 steps) and 2.7 min (54 k-points, 4 steps) on 16 vCPUs (AMD EPYC).", "VASP, rVV10 single point with band energies (12 atoms, 250 k-points, bands at 174 k-points): 3.7 min on 16 vCPUs (AMD EPYC).", "Together these used 3.3 vCPU-hours."]}}